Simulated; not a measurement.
{"formula": "ScTiCoRu", "space_group": "P4mm", "property": "magnetocrystalline anisotropy and orbital moments", "method": {"name": "r²SCAN with spin–orbit coupling, in the projected form, by second variation, summed by tetrahedra", "program": "dft", "known_error": "On 20 ferromagnetic metals in our tests, given their measured structures and orders, it had the measured easy direction for 16 and the anisotropy constant within a factor of two for 10, but another order can reverse its sign. r²SCAN has no unique form for spins that can tilt. On 60 random magnets with small cells, in the DFT code but with smearing, older PAW data and coarser k-meshes, the spin–orbit part in its multicollinear form, which we trust less, differed from the projected form's by a median of 21%, and had the other sign for 6. In the projected form, second variation came within 10% of self-consistent runs for 56 of the 58 of those that had both."}, "notes": ["The anisotropy is for 0 K, and includes the dipolar energy. We haven't tested the orbital moments against measurements.", "The remaining notes are on the crystal's structure and ground state.", "r²SCAN puts the magnetic metals Cr, Fe and Co too low in energy beside many of their compounds, so one that has been made can seem unstable, most of all where that element is among its competing phases.", "r²SCAN can give a metal moments that are too large, or that the real one lacks, and can choose the wrong order."], "caution": "The crystal's structure or ground state is in some doubt; see the notes after the results.", "values": {"anisotropy_constant_MJ_per_m3": -0.07, "anisotropy_energy_meV_per_magnetic_atom": -0.026, "easy_plane_at_right_angles_to": "c", "direction_is_clear_of_the_k_point_error": true, "orbital_moments_μB": {"spins along c": {"Sc": -0.006, "Ti": -0.008, "Co": 0.042}, "spins along a": {"Sc": -0.007, "Ti": -0.01, "Co": 0.041}}}, "structure": {"cell": {"a": 3.104, "c": 6.184}, "sites": [["Sc", "1a", 0, 0, 0], ["Ti", "1a", 0, 0, 0.4946], ["Co", "1b", 0.5, 0.5, 0.263], ["Ru", "1b", 0.5, 0.5, 0.7264]], "relaxed_in": "r²SCAN", "starting_structure": "a calculated one from the Alexandria database"}, "ground_state": {"method": "r²SCAN", "program": "dft", "energy_above_hull_meV_per_atom": 15, "magnetic_order": "antiferromagnetic", "kind_of_order_is_decided_in_this_method": false}, "notes_on_the_results": {"notes": ["In the calculated order, spins are parallel out to 4.39 Å, and opposed in all of the Co–Co pairs at 6.18 Å and in none at 6.21 Å. The real crystal's pattern can be another.", "Spin–orbit coupling is added to the collinear state by second variation. In r²SCAN the spin moments within atomic spheres are Sc ±0.13, Ti ±0.23, Co ±1.23 μB.", "The spins lie in the plane at right angles to c. Along c they cost 0.0259 meV per magnetic atom more, so K = −0.070 MJ/m³, to within about 0.024 from the k-points and how they are summed.", "In meV per magnetic atom, the energy along a less that along c is made of −0.0272 from spin–orbit coupling in second variation with smearing, +0.0069 from removing the smearing and −0.0055 from the dipolar fields between the atoms (without a sample's shape). Half the change in each element's spin–orbit energy is Sc −0.0032, Ti +0.0056, Co −0.0376, Ru +0.0078. That splits what two elements cause together equally between them, and would add up to the first part if second order were exact.", "Orbital moments are means over a site's atoms, projected on orthogonalised (Löwdin) atomic orbitals, in second variation, and positive where parallel to the atom's spin.", "The dipolar part is summed over the spin density of the run without spin–orbit coupling. It leaves out each atom's field on itself, taking an atom to be all the points that lie nearest to it. With touching spheres as the atoms, it would be −0.0038 meV per magnetic atom, in place of −0.0055.", "In its projected form, r²SCAN sees the spin density only along the direction that is being tested, so a tilt of the spins away from that direction has no exchange field.", "The finest k-mesh has 2,304 points. The directions' energies are summed on it by tetrahedra, which have no smearing but converge more slowly with the k-mesh. The density, the spin and orbital moments and the elements' shares have a Gaussian smearing of 0.1 eV. The PAW data and the cutoff, of 561 eV, are the defaults of the DFT code.", "The remaining notes are on the crystal's structure and ground state.", "The magnetic order is undecided, since the lowest states are too close to rank with confidence."]}, "run_times": {"this_property": ["r²SCAN single point (8 atoms, 288 k-points, spin-polarised): 22 s on 4 vCPUs (Intel Xeon).", "NumPy and SciPy, dipolar sum over the spin density: 3 s on 4 vCPUs (Intel Xeon).", "r²SCAN single point with force-theorem magnetic anisotropy, continued from the converged state (8 atoms, 288 k-points, 2,304-point k-mesh for the non-self-consistent bands, spin-polarised): 4.2 min on 4 vCPUs (Intel Xeon).", "Together these used 19 vCPU-minutes."]}}